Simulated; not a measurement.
{"material": "Pm-3m HoMg(110) on P4₂/mnm TaO₂(110)", "family": "joints between two conductors", "design": {"substrate": "TaO2", "film": "HoMg", "fit": 1}, "method": "One abrupt interface between two stoichiometric slabs in vacuum, at 0 K, with the film strained to the substrate. Indices are on the axes of each space group's standard setting. Each crystal was relaxed beforehand in r²SCAN+rVV10 in VASP. The learned potential PET-MAD ranked its faces and endings, and with D3 chose the arrangement, and but for magnetic metals and some other magnets set the film's thinning and inner displacements and each slab's far face, which DFT holds as they are. r²SCAN+rVV10 in our DFT code (PAW, 480 eV, dipole correction) relaxed up to 6 Å on each side of the interface, and the same atoms of each slab alone, for up to three pairs of endings. The values are those of the pair with the highest work of separation less the cost of its two cuts, which is the potential's less what the bare slabs gain in DFT.", "check_against_measurements": {"summary": "The works were compared with published values for 30 pairs. The 6 pairs of solid elements, whose values rest on estimated surface energies, were 0.27 J/m² off (root mean square), but the 24 of a metal on a carbide, nitride or boride, mostly measured as liquid drops and then raised by 28% (the median by which the solid metals' calculated surface energies exceed their liquids' measured surface tensions), were 1.3 J/m² too high on average, and their differences hardly beat predicting none (1.15 against 1.26 J/m²). The work functions of 41 faces, nearly all of elements, were 0.31 eV off, and 0.11 eV too low on average. Works between other compounds, and the distance, are unchecked. About a fifth of the library was added after this comparison: most of its magnets, ordered alloys and semimetals, every crystal of over 24 atoms, and those with Pr, Nd or a noble gas.", "properties": {"work of separation": {"bar": "missed, with an error in a change of 1.18 J/m², against a bar of 0.45 and 1.44 for predicting no change", "least_change_taken_as_resolved": "1.45 J/m²"}, "contact potential": {"bar": "missed, with an error in a change of 0.41 eV, against a bar of 0.30 and 0.82 for predicting no change", "least_change_taken_as_resolved": "0.45 eV"}}}, "known_limit": "Where our DFT code holds a lanthanide's 4f shell in the core, it uses pslibrary's PAW files with an added f projector. That projector was set by agreement with VASP, so a repeat in VASP isn't wholly independent.", "warnings": ["The 4f electrons of Ho are held in the core, as for a trivalent atom, by pslibrary's PAW files with an added f projector that was set by agreement with VASP.", "Nothing tests how far the two crystals would react in time, or whether this interface could be grown. Other faces, endings or oxygen contents can give very different values."], "substrate": {"formula": "TaO2", "space_group": "P4_2/mnm", "lattice_lengths_A": [4.948, 4.948, 2.853], "face": "(110)", "cells_in_the_ending": 1, "outer_planes_before_relaxing": "O, Ta₂O₂ at 1.5 Å", "on_the_relaxed_bare_face": "each element's outermost atom lies at a depth of 0.0 Å for O and 1.2 Å for Ta", "bare_work_function_eV": 3.5}, "film": {"formula": "HoMg", "space_group": "Pm-3m", "lattice_lengths_A": [3.764, 3.764, 3.764], "face": "(110)", "cells_in_the_ending": 1, "outer_planes_before_relaxing": "HoMg, HoMg at 2.7 Å", "on_the_relaxed_bare_face": "each element's outermost atom lies at a depth of 0.0 Å for Mg and 0.3 Å for Ho", "note": "The lattice lengths are the unstrained crystal's, and the bare levels the strained film's.", "bare_work_function_eV": 3.8}, "fit": "4 cells of HoMg(110) on 4 of TaO₂(110), with [001] along [1-11], in 79.9 Å² and 136 atoms; the film is strained by +2.4% and −2.7% in the plane and −0.1% along its normal", "values": {"work_of_separation_J_per_m2": 2.27, "shortest_distance_across_A": 2.04, "contact_potential_eV": 0.3}, "standard_errors": {}, "definitions": {"work_of_separation_J_per_m2": "The energy to part the interface into two relaxed slabs, with the film still strained.", "shortest_distance_across_A": "The shortest distance between an atom of the substrate and one of the film.", "contact_potential_eV": "The film's work function less the substrate's, on the bare faces that join."}, "search": ["the learned potential PET-MAD, with D3's dispersion, relaxed 32 placings, and has a work of separation of 2.22 J/m² for this one", "TaO₂ ends, before relaxing and in one cell of its face, in O, Ta₂O₂ at 1.5 Å", "HoMg ends, before relaxing and in one cell of its face, in HoMg, HoMg at 2.7 Å", "the potential has no spin, and was given Y in place of Ho"], "other_endings": [], "bonding": "shortest distance across 2.04 Å (Mg–O, the film's atom first); contacts within 1.17 times their covalent radii and 0.7 Å of both atoms' shortest: Mg–O 5.0 per nm² at 2.04–2.16 Å, Ho–O 13.8 per nm² at 2.20–2.64 Å, Ho–Ta 1.3 per nm² at 2.96 Å, Mg–Ta 1.3 per nm² at 3.02 Å", "structure": {"cell_A": [[2.853, 6.998, 0.0], [-8.56, 6.998, 0.0], [0.0, 0.0, 40.32]], "symbols": "O Ta Ta O O O O Ta Ta O O O O Ta Ta O O O O Ta Ta O O O O Ta Ta O O O O Ta Ta O O O O Ta Ta O O O O Ta Ta O O O O Ta Ta O O O O Ta Ta O O O O Ta Ta O O O O Ta Ta O O O O Ta Ta O O O O Ta Ta O O O O Ta Ta O O O O Ta Ta O O O Ho Mg Ho Mg Ho Mg Ho Mg Ho Mg Ho Mg Ho Mg Ho Mg Ho Mg Ho Mg Ho Mg Ho Mg Ho Mg Ho Mg Ho Mg Ho Mg Ho Mg Ho Mg Ho Mg Ho Mg", "substrate_atoms": 96, "positions_from_the_learned_potential_A": [[-5.7, 7.0, 7.42], [-5.7, 10.49, 8.99], [-4.27, 6.99, 8.67], [-4.27, 9.08, 8.55], [-4.27, 11.9, 8.53], [-5.7, 6.99, 10.16], [-5.71, 10.5, 10.84], [-5.71, 7.0, 12.3], [-4.28, 10.5, 12.38], [-4.28, 12.49, 12.24], [-4.28, 8.5, 12.24], [-5.71, 10.5, 13.83], [-5.71, 7.0, 14.32], [-5.58, 10.5, 15.8], [-4.38, 6.93, 15.86], [-4.26, 8.93, 15.78], [-4.28, 12.07, 15.82], [-5.69, 7.03, 17.45], [-5.7, 10.52, 17.77], [-5.71, 7.02, 19.57], [-4.36, 10.51, 19.35], [-4.28, 12.46, 19.33], [-4.26, 8.49, 19.57], [-5.81, 10.76, 20.99], [-2.85, 7.0, 7.42], [-2.84, 10.49, 8.99], [-1.42, 6.99, 8.67], [-1.42, 9.08, 8.55], [-4.27, 4.9, 8.53], [-2.85, 6.99, 10.16], [-2.85, 10.5, 10.84], [-2.85, 7.0, 12.3], [-4.28, 3.5, 12.38], [-4.28, 5.49, 12.24], [-1.43, 8.5, 12.24], [-2.85, 10.5, 13.83], [-2.85, 7.0, 14.32], [-2.94, 10.49, 15.85], [-1.32, 7.09, 15.84], [-1.43, 9.07, 15.75], [-4.28, 4.93, 15.82], [-2.86, 7.04, 17.23], [-2.94, 10.41, 17.84], [-2.89, 6.77, 19.24], [-1.43, 10.37, 19.27], [-4.4, 5.34, 19.47], [-1.63, 8.44, 19.44], [-2.92, 10.4, 20.91], [-8.56, 7.0, 7.42], [0.01, 3.49, 8.99], [-7.13, 6.99, 8.67], [-7.13, 9.08, 8.55], [1.43, 4.9, 8.53], [-5.7, 13.99, 10.16], [-0.0, 3.5, 10.84], [-5.71, 13.99, 12.3], [-7.13, 10.5, 12.38], [1.43, 5.49, 12.24], [-7.14, 8.5, 12.24], [-0.0, 3.5, 13.83], [0.0, 0.0, 14.32], [-0.08, 3.51, 15.86], [-7.05, 7.07, 15.88], [-7.12, 9.07, 15.8], [1.44, 4.94, 15.82], [0.01, 0.03, 17.32], [0.08, 3.47, 17.85], [-8.33, 7.13, 19.36], [-7.02, 10.72, 19.26], [1.5, 5.72, 19.51], [-7.11, 8.74, 19.54], [-0.09, 3.69, 20.59], [0.01, 7.0, 7.42], [-2.84, 3.49, 8.99], [1.43, 6.99, 8.67], [-1.42, 2.08, 8.55], [-1.42, 4.9, 8.53], [0.0, 6.99, 10.16], [-2.85, 3.5, 10.84], [-0.0, 7.0, 12.3], [-1.42, 3.5, 12.38], [-1.43, 5.49, 12.24], [-1.43, 1.5, 12.24], [-2.85, 3.5, 13.83], [0.0, 7.0, 14.32], [-2.72, 3.51, 15.79], [1.37, 6.94, 15.88], [-1.39, 1.94, 15.8], [-1.44, 5.08, 15.82], [-0.02, 7.02, 17.42], [-3.05, 3.39, 17.71], [-0.23, 6.95, 19.47], [-1.58, 3.35, 19.16], [-1.43, 5.32, 19.07], [-1.46, 1.4, 19.31], [-2.79, 3.4, 20.8], [-2.75, 7.83, 32.78], [-0.96, 5.2, 32.9], [-0.25, 6.95, 30.24], [-3.45, 6.08, 30.17], [-2.75, 7.82, 27.52], [-0.96, 5.2, 27.52], [-0.3, 6.94, 24.74], [-3.47, 6.1, 24.76], [-2.82, 8.16, 21.76], [-1.09, 5.19, 21.87], [-4.17, 4.33, 32.78], [0.47, 8.7, 32.9], [-1.68, 3.45, 30.24], [-2.03, 9.57, 30.17], [-4.18, 4.33, 27.52], [0.46, 8.7, 27.52], [-1.64, 3.46, 24.87], [-2.0, 9.64, 24.66], [-4.22, 4.77, 21.91], [0.46, 8.77, 22.1], [0.82, 2.58, 32.78], [-5.95, 6.95, 32.9], [-5.24, 8.7, 30.24], [0.11, 0.83, 30.17], [0.82, 2.58, 27.52], [-5.96, 6.95, 27.52], [-5.21, 8.7, 24.92], [0.1, 0.78, 24.69], [-7.53, 9.31, 21.91], [-6.26, 6.78, 22.52], [2.25, 6.08, 32.78], [-4.53, 10.45, 32.9], [-3.82, 12.2, 30.24], [1.54, 4.33, 30.17], [2.25, 6.08, 27.52], [-4.53, 10.45, 27.52], [-3.83, 12.19, 25.07], [1.54, 4.29, 24.76], [2.03, 5.89, 21.93], [-4.4, 10.7, 22.46]], "relaxed_positions_A": [[-5.7, 7.0, 7.42], [-5.7, 10.49, 8.99], [-4.27, 6.99, 8.67], [-4.27, 9.08, 8.55], [-4.27, 11.9, 8.53], [-5.7, 6.99, 10.16], [-5.71, 10.5, 10.84], [-5.71, 7.0, 12.3], [-4.28, 10.5, 12.38], [-4.28, 12.49, 12.24], [-4.28, 8.5, 12.24], [-5.71, 10.5, 13.83], [-5.71, 7.0, 14.32], [-5.57, 10.48, 15.8], [-4.39, 6.92, 15.87], [-4.22, 8.93, 15.79], [-4.31, 12.07, 15.82], [-5.69, 7.03, 17.48], [-5.74, 10.51, 17.76], [-5.73, 6.98, 19.6], [-4.42, 10.47, 19.34], [-4.26, 12.43, 19.29], [-4.26, 8.46, 19.52], [-5.82, 10.79, 20.99], [-2.85, 7.0, 7.42], [-2.84, 10.49, 8.99], [-1.42, 6.99, 8.67], [-1.42, 9.08, 8.55], [-4.27, 4.9, 8.53], [-2.85, 6.99, 10.16], [-2.85, 10.5, 10.84], [-2.85, 7.0, 12.3], [-4.28, 3.5, 12.38], [-4.28, 5.49, 12.24], [-1.43, 8.5, 12.24], [-2.85, 10.5, 13.83], [-2.85, 7.0, 14.32], [-2.94, 10.5, 15.88], [-1.33, 7.1, 15.84], [-1.46, 9.06, 15.74], [-4.24, 4.94, 15.85], [-2.84, 7.11, 17.29], [-2.91, 10.41, 17.87], [-2.9, 6.76, 19.22], [-1.41, 10.32, 19.28], [-4.35, 5.29, 19.54], [-1.69, 8.39, 19.69], [-2.94, 10.4, 20.93], [-8.56, 7.0, 7.42], [0.01, 3.49, 8.99], [-7.13, 6.99, 8.67], [-7.13, 9.08, 8.55], [1.43, 4.9, 8.53], [-5.7, 13.99, 10.16], [-0.0, 3.5, 10.84], [-5.71, 13.99, 12.3], [-7.13, 10.5, 12.38], [1.43, 5.49, 12.24], [-7.14, 8.5, 12.24], [0.0, 3.5, 13.83], [0.0, 0.0, 14.32], [-0.1, 3.51, 15.87], [-7.02, 7.09, 15.88], [-7.15, 9.06, 15.8], [1.45, 4.94, 15.81], [-0.0, -0.03, 17.3], [0.07, 3.47, 17.84], [-8.3, 7.13, 19.27], [-7.06, 10.74, 19.25], [1.51, 5.73, 19.58], [-7.08, 8.74, 19.64], [-0.1, 3.7, 20.65], [0.01, 7.0, 7.42], [-2.84, 3.49, 8.99], [1.43, 6.99, 8.67], [-1.42, 2.08, 8.55], [-1.42, 4.9, 8.53], [0.0, 6.99, 10.16], [-2.85, 3.5, 10.84], [-0.0, 7.0, 12.3], [-1.42, 3.5, 12.38], [-1.43, 5.49, 12.24], [-1.43, 1.5, 12.24], [-2.85, 3.5, 13.83], [0.0, 7.0, 14.32], [-2.71, 3.48, 15.8], [1.34, 6.91, 15.86], [-1.35, 1.91, 15.8], [-1.47, 5.08, 15.85], [-0.02, 7.03, 17.45], [-3.06, 3.33, 17.72], [-0.24, 6.97, 19.44], [-1.59, 3.35, 19.19], [-1.44, 5.31, 19.07], [-1.4, 1.41, 19.36], [-2.78, 3.43, 20.85], [-2.81, 7.87, 32.77], [-1.02, 5.25, 32.89], [-0.31, 7.0, 30.22], [-3.51, 6.12, 30.16], [-2.81, 7.87, 27.5], [-1.02, 5.25, 27.5], [-0.38, 6.97, 24.6], [-3.54, 6.13, 24.75], [-2.95, 8.21, 21.8], [-1.09, 5.15, 21.92], [-4.24, 4.38, 32.77], [0.41, 8.75, 32.89], [-1.74, 3.5, 30.22], [-2.09, 9.62, 30.16], [-4.24, 4.37, 27.5], [0.4, 8.75, 27.5], [-1.71, 3.51, 24.88], [-2.05, 9.68, 24.67], [-4.25, 4.72, 21.95], [0.49, 8.83, 22.13], [0.76, 2.63, 32.77], [-6.01, 7.0, 32.89], [-5.3, 8.75, 30.22], [0.05, 0.88, 30.16], [0.76, 2.63, 27.5], [-6.02, 7.0, 27.5], [-5.26, 8.77, 24.92], [0.04, 0.84, 24.66], [-7.46, 9.37, 21.94], [-6.22, 6.82, 22.58], [2.19, 6.12, 32.77], [-4.59, 10.5, 32.89], [-3.88, 12.24, 30.22], [1.48, 4.37, 30.16], [2.19, 6.12, 27.5], [-4.59, 10.5, 27.5], [-3.91, 12.23, 25.07], [1.46, 4.35, 24.74], [2.06, 5.87, 21.91], [-4.4, 10.76, 22.45]], "largest_force_eV_per_A": 0.074}, "run_times": ["structure search with the learned potential PET-MAD and D3 (136 atoms): 207 s on 16 vCPUs (AMD EPYC).", "r²SCAN+rVV10 relaxation of a slab in our DFT code, 3 runs (40 to 136 atoms): 60 to 559 s each on 16 vCPUs (Intel Xeon).", "r²SCAN+rVV10 single point of a slab in our DFT code, 3 runs (40 to 136 atoms): 48 to 802 s each on 16 vCPUs (AMD EPYC, Intel Xeon)."]}